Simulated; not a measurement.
{"formula": "Pd2Au2Zn", "space_group": "C2/m", "property": "Bader charges", "method": {"name": "r²SCAN, with Bader's analysis of the density", "program": "our DFT code", "known_error": "In our tests on over 100 crystals, our DFT code's and VASP's mean charges of an element differed by 0.01 e in the median, and by about 0.3 e at most, in perchlorates, where our DFT code's match a calculation with all the electrons."}, "notes": ["Sites are numbered by element in the order of the structure's list, and are given only where an element's atoms differ by 0.05 e or more.", "A Bader charge is not an oxidation state: in a salt it's usually smaller, and in an alloy it also counts how the atoms share the space.", "Our own script averages the atoms' charges, and gives any maximum of the density on a bond between two like atoms of a non-metal or metalloid to those atoms.", "Electrons between the atoms, as in an electride, count as an atom's unless the density has a maximum there.", "The values leave out spin–orbit coupling."], "values": {"mean_charges_e": {"Pd": -0.09, "Au": -0.24, "Zn": 0.65}, "charges_of_unlike_sites_e": {"Au1": -0.21, "Au2": -0.27}, "mean_basin_volumes_Å3": {"Pd": 15.6, "Au": 17.9, "Zn": 11.3}}, "structure": {"cell": {"a": 8.903, "b": 3.912, "c": 9.001, "beta": 89.54}, "sites": [["Pd", "4i", 0.0536, 0, 0.3462], ["Pd", "4i", 0.1509, 0, 0.052], ["Au", "4i", 0.3499, 0, 0.4487], ["Au", "4i", 0.4455, 0, 0.1505], ["Zn", "4i", 0.2559, 0, 0.7582]], "relaxed_in": "r²SCAN", "starting_structure": "a calculated one from the Alexandria database"}, "ground_state": {"method": "r²SCAN", "program": "our DFT code", "energy_above_hull_meV_per_atom": 61, "magnetic_order": "none"}, "notes_on_the_results": {"notes": ["The remaining notes are on the crystal's structure and ground state.", "The crystal lies 61 meV per atom above another structure of this formula, one built by analogy with a form of Pd₂Ag₂Zn, in space group I4/mmm."]}, "run_times": {"this_property": ["Our DFT code, r²SCAN single point with Bader charges (10 atoms, 648 k-points): 20 s on 16 vCPUs (Intel Xeon)."]}}